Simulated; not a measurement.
{"formula": "SrAl2S4", "space_group": "Cccm", "property": "infrared spectrum", "method": {"name": "r²SCAN, from the harmonic vibrations at Γ and the Born charges", "program": "dft", "known_error": "In our tests of r²SCAN on 200 measured infrared and Raman lines of 41 crystals, half of the frequencies were within 1.6% and nine in ten within 7%, soft ones worst, but no intensity was compared with a measurement."}, "notes": ["By symmetry, the optical modes are 5Ag + 6B1g + 5B2g + 5B3g, seen in Raman spectra alone; 3B1u + 6B2u + 6B3u, seen in infrared spectra alone; and 3Au, seen in neither.", "Only a few kinds of bond are examined in naming a mode's motion, so it may also stretch others.", "The lines are at their harmonic, transverse frequencies. Stability away from Γ wasn't calculated. Intensities are areas, averaged over directions and for a mole of the formula as it's written. A relative one has the largest as 100, and is null where symmetry forbids the line. Brackets give the direction of the field that is absorbed. Only the main shares of the kinetic energy are given.", "The remaining notes are on the crystal's structure and ground state.", "A real form can lie above another if it is made at high pressure or temperature. DFT can also misrank two forms, as r²SCAN puts rutile above anatase, and hcp Co above bcc.", "The gap in r²SCAN is typically 20 to 30% too narrow, by our tests."], "caution": "The crystal's structure or ground state is in some doubt; see the notes after the results.", "values": {"infrared_active_lines": 15, "strongest_line_cm-1": 397, "its_intensity_km_per_mol": 947, "total_intensity_km_per_mol": 2818, "highest_polar_longitudinal_frequency_cm-1": 518, "lines": [{"frequency_cm-1": 60, "symmetry": "B3g", "relative_intensity": null, "raman_active": true, "kinetic_energy": "Sr 92%"}, {"frequency_cm-1": 77, "symmetry": "B3u (∥ a)", "relative_intensity": 0, "raman_active": false, "kinetic_energy": "S 70%, Al 30%"}, {"frequency_cm-1": 81, "symmetry": "B2g", "relative_intensity": null, "raman_active": true, "kinetic_energy": "Sr 80%, S 19%"}, {"frequency_cm-1": 87, "symmetry": "B2u (∥ b)", "relative_intensity": 0, "raman_active": false, "kinetic_energy": "S 67%, Al 33%"}, {"frequency_cm-1": 89, "symmetry": "B3u (∥ a)", "relative_intensity": 5, "raman_active": false, "kinetic_energy": "Sr 66%, S 23%"}, {"frequency_cm-1": 113, "symmetry": "Au", "relative_intensity": null, "raman_active": false, "kinetic_energy": "S 61%, Al 39%"}, {"frequency_cm-1": 121, "symmetry": "B2u (∥ b)", "relative_intensity": 12, "raman_active": false, "kinetic_energy": "Sr 66%, S 23%"}, {"frequency_cm-1": 128, "symmetry": "B1u (∥ c)", "relative_intensity": 11, "raman_active": false, "kinetic_energy": "Sr 64%, S 23%"}, {"frequency_cm-1": 132, "symmetry": "B3g", "relative_intensity": null, "raman_active": true, "kinetic_energy": "S 80%, Al 17%"}, {"frequency_cm-1": 136, "symmetry": "B2g", "relative_intensity": null, "raman_active": true, "kinetic_energy": "S 84%"}, {"frequency_cm-1": 137, "symmetry": "B1g", "relative_intensity": null, "raman_active": true, "kinetic_energy": "Sr 99%"}, {"frequency_cm-1": 159, "symmetry": "B3g", "relative_intensity": null, "raman_active": true, "kinetic_energy": "S 85%"}, {"frequency_cm-1": 171, "symmetry": "B2g", "relative_intensity": null, "raman_active": true, "kinetic_energy": "S 73%, Al 23%"}, {"frequency_cm-1": 182, "symmetry": "B1g", "relative_intensity": null, "raman_active": true, "kinetic_energy": "Al 51%, S 49%"}, {"frequency_cm-1": 183, "symmetry": "B3g", "relative_intensity": null, "raman_active": true, "kinetic_energy": "S 83%, Al 17%"}, {"frequency_cm-1": 186, "symmetry": "Ag", "relative_intensity": null, "raman_active": true, "kinetic_energy": "Al 51%, S 49%"}, {"frequency_cm-1": 198, "symmetry": "B2g", "relative_intensity": null, "raman_active": true, "kinetic_energy": "S 73%, Al 24%"}, {"frequency_cm-1": 208, "symmetry": "Au", "relative_intensity": null, "raman_active": false, "kinetic_energy": "S 98%"}, {"frequency_cm-1": 211, "symmetry": "B3u (∥ a)", "relative_intensity": 1, "raman_active": false, "kinetic_energy": "S 90%"}, {"frequency_cm-1": 212, "symmetry": "B2u (∥ b)", "relative_intensity": 7, "raman_active": false, "kinetic_energy": "S 91%"}, {"frequency_cm-1": 216, "symmetry": "B1u (∥ c)", "relative_intensity": 9, "raman_active": false, "kinetic_energy": "S 90%"}, {"frequency_cm-1": 291, "symmetry": "Ag", "relative_intensity": null, "raman_active": true, "kinetic_energy": "S 70%, Al 30%"}, {"frequency_cm-1": 292, "symmetry": "B1g", "relative_intensity": null, "raman_active": true, "kinetic_energy": "S 74%, Al 26%"}, {"frequency_cm-1": 312, "symmetry": "B3u (∥ a)", "relative_intensity": 0, "raman_active": false, "kinetic_energy": "S 100%"}, {"frequency_cm-1": 321, "symmetry": "B2u (∥ b)", "relative_intensity": 0, "raman_active": false, "kinetic_energy": "S 99%"}, {"frequency_cm-1": 361, "symmetry": "B1g", "relative_intensity": null, "raman_active": true, "kinetic_energy": "S 74%, Al 26%", "motion": "stretches Al–S"}, {"frequency_cm-1": 362, "symmetry": "Ag", "relative_intensity": null, "raman_active": true, "kinetic_energy": "S 73%, Al 27%", "motion": "stretches Al–S"}, {"frequency_cm-1": 366, "symmetry": "B3g", "relative_intensity": null, "raman_active": true, "kinetic_energy": "Al 57%, S 43%", "motion": "stretches Al–S"}, {"frequency_cm-1": 375, "symmetry": "B2g", "relative_intensity": null, "raman_active": true, "kinetic_energy": "S 50%, Al 50%", "motion": "stretches Al–S"}, {"frequency_cm-1": 380, "symmetry": "Ag", "relative_intensity": null, "raman_active": true, "kinetic_energy": "S 78%, Al 22%", "motion": "stretches Al–S"}, {"frequency_cm-1": 382, "symmetry": "B1g", "relative_intensity": null, "raman_active": true, "kinetic_energy": "S 77%, Al 23%", "motion": "stretches Al–S"}, {"frequency_cm-1": 397, "symmetry": "B3u (∥ a)", "relative_intensity": 100, "raman_active": false, "kinetic_energy": "Al 67%, S 33%", "motion": "stretches Al–S"}, {"frequency_cm-1": 400, "symmetry": "B2u (∥ b)", "relative_intensity": 15, "raman_active": false, "kinetic_energy": "Al 64%, S 36%", "motion": "stretches Al–S"}, {"frequency_cm-1": 451, "symmetry": "B1u (∥ c)", "relative_intensity": 57, "raman_active": false, "kinetic_energy": "Al 61%, S 39%", "motion": "stretches Al–S"}, {"frequency_cm-1": 459, "symmetry": "B3u (∥ a)", "relative_intensity": 36, "raman_active": false, "kinetic_energy": "Al 64%, S 36%", "motion": "stretches Al–S"}, {"frequency_cm-1": 460, "symmetry": "B2u (∥ b)", "relative_intensity": 44, "raman_active": false, "kinetic_energy": "Al 63%, S 37%", "motion": "stretches Al–S"}, {"frequency_cm-1": 498, "symmetry": "Au", "relative_intensity": null, "raman_active": false, "kinetic_energy": "Al 59%, S 41%", "motion": "stretches Al–S"}, {"frequency_cm-1": 517, "symmetry": "Ag", "relative_intensity": null, "raman_active": true, "kinetic_energy": "Al 69%, S 31%", "motion": "stretches Al–S"}, {"frequency_cm-1": 523, "symmetry": "B1g", "relative_intensity": null, "raman_active": true, "kinetic_energy": "Al 74%, S 26%", "motion": "stretches Al–S"}]}, "structure": {"cell": {"a": 5.936, "b": 10.555, "c": 10.584}, "sites": [["Sr", "4a", 0, 0, 0.25], ["Al", "8l", 0.001, 0.2606, 0], ["S", "8k", 0.25, 0.25, 0.1614], ["S", "8l", 0.2337, 0.911, 0]], "relaxed_in": "r²SCAN", "starting_structure": "a calculated one from the Materials Project"}, "ground_state": {"method": "r²SCAN", "program": "dft", "energy_above_hull_meV_per_atom": 9, "magnetic_order": "none"}, "notes_on_the_results": {"notes": ["The Born charges, as means over directions and each element's atoms, are 2.53 for Sr, 2.40 for Al and −1.83 for S. A line's dipole needn't follow from the mean Born charges, since their principal values run from 1.94 to 2.85 for Sr, from 1.97 to 3.24 for Al and from −2.24 to −1.33 for S.", "The remaining notes are on the crystal's structure and ground state.", "The crystal lies 9 meV per atom above another structure of this formula, one from the Materials Project in space group Fddd."]}, "run_times": {"this_property": ["r²SCAN DFPT Γ-point phonons, permittivity and Born charges with their ground state (14 atoms, 32 k-points, further k-points of its own for the field's response): 20 s on 16 vCPUs (AMD EPYC)."]}}